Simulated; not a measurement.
{"formula": "SrCu2GaS4", "space_group": "I-42m", "property": "magnetic moments under pressure", "method": {"name": "r²SCAN, from cells of slightly less and more volume with the shape and atoms relaxed, at 0 K", "program": "dft", "known_error": "In our tests of r²SCAN on three strongly magnetic metals, the net moment's fall with pressure was within 12% of the measured one in two of them, but three times too small in YFe₂, and in 29 crystals whose d ln m/d ln V was 1 or more, another meta-GGA found no magnetic order in half, and typically differed by a factor of two in the rest."}, "caution": "The crystal's structure or ground state is in some doubt; see the notes after the results.", "structure": {"cell": {"a": 6.376, "c": 7.788}, "sites": [["Sr", "2a", 0, 0, 0], ["Cu", "4d", 0, 0.5, 0.25], ["Ga", "2b", 0, 0, 0.5], ["S", "8i", 0.2035, 0.2035, 0.3276]], "relaxed_in": "r²SCAN", "starting_structure": "a calculated one from the Alexandria database"}, "values": {"log_moment_slope_with_log_volume": 1.48, "hydrostatic_bulk_modulus_GPa": 61.6}, "ground_state": {"method": "r²SCAN", "program": "dft", "energy_above_hull_meV_per_atom": 63, "magnetic_order": "antiferromagnetic", "kind_of_order_is_decided_in_this_method": false}, "notes_on_the_results": {"notes": ["With 2% less and more volume (steps of 0.02 in ln V), and the shape and atoms relaxed, in the same magnetic order, the pressure changes by +1.29 and −1.18 GPa, which is a bulk modulus of 61.6 GPa. Each 1% of volume changes a by 0.15% and c by 0.70%.", "The integral of the spin density's size, which is 0.09 μB per atom, changes by −3.06% when squeezed and by +2.84% when stretched, so d ln m/d ln V is 1.48.", "The remaining notes are on the crystal's structure and ground state.", "The magnetic order is undecided, since the lowest states are too close to rank with confidence. Only some starts reach its moments, and DFT often gives such a metal moments that the real one lacks, so this one's may not be real."]}, "run_times": {"this_property": ["r²SCAN relaxation in a fixed cell, 5 runs (16 atoms, 288 k-points, spin-polarised): from 34 s (1 step) to 52 s (3 steps) on 16 vCPUs (Intel Xeon), summing to 3.7 min."]}}